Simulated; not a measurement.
{"what": "The passage of one Ir atom through monolayer 1H-MoSe₂ with a vacancy of one Mo and all its six Se neighbours.", "series": ["Metals through monolayer 1H-MoSe₂ with a vacancy of one Mo and all its six Se neighbours (the metal changes)", "Ir through openings in monolayer 1H-MoSe₂ (the opening changes)"], "method": "Plane-wave PAW DFT in our DFT code, with a smooth cutoff about 570 eV, Gaussian smearing of 0.01 eV, a dipole correction and a search for lower electronic states at each minimum and top. Structures, and every value that names no other method, are from r²SCAN+rVV10 on Γ alone, at its own lattice constant. The values of HSE06+rVV10, rev-vdW-DF2, RPBE are single points at those structures, and not their own minima or saddles. HSE06's rVV10 has our DFT code's own fitted damping. RPBE has no dispersion. Each value under energies includes the change that r²SCAN+rVV10 gave on a Γ-centred 3×3 k-mesh. The periodic cell is neutral, with one guest, and the sheet free-standing, with no substrate, metal film or field. Energies are static, with no zero-point or thermal terms, and with collinear spin and no spin–orbit coupling.", "search": "The learned potential PET-MAD-S 1.6 proposed the structures: it dropped the atom on up to ten spots of each face (or of one, where they're alike) and put it at 16 random places in the sheet, all within 3.9 Å of the defect's middle, and relaxed 5 ways through, of which 2 had their minima relaxed in DFT. The minima and tops given here were then relaxed in r²SCAN+rVV10, with every atom free and the cell fixed, the tops by a climbing elastic band. The atom was also dropped into the widest channel, and straight over the potential's best landing, in r²SCAN+rVV10 itself. The path is the lowest over all those hops, which may be joined through copies by symmetry. Hops that looked far lower than the highest weren't climbed. No path was tried on which the atom stays behind in place of one of the sheet's, so a lower route may exist.", "lab_check": "The barriers are unchecked, as we found no measured one for a metal's passage through a known opening. Against related measurements, mostly on supported sheets or bulk crystals, r²SCAN+rVV10 missed two of our marks. Taking a top under the free atom's energy plus 0.3 eV as passable, it gave 4 of 5 reported outcomes (3 of them inferred with DFT's help), but not the only one that was blocked, Au at bilayer silica. For K on graphene it gave a binding 46% (0.46 eV) stronger, and a height just over 7% lower, than those on graphite, against marks of 25% and 7%. It met our marks on 6 bond lengths in graphene's holes (1.2% off on average; 4 are EXAFS fits of N-doped carbon powders) and on adatoms' sites and magnetism (5 of 6 right, but not Co's site).", "known_errors": "The search can miss a lower path or minimum. A second one, with other random starts and twice the effort, moved 5 of 58 random cases' barriers by over 0.1 eV: one down by 0.4 eV (53%), and four up by 8 to 14%. Another learned potential led DFT to a barrier over 0.1 eV lower in 2 of 27 (by 4 to 5%), and to such a deeper minimum in 1 of 28 (by 7% of its binding). Cells about twice as large moved 10 barriers by 0.05 eV on average (1.5% of their mean, but 45% of the smallest), and their binding energies by up to 7%, though the cases that depend most on the k-mesh weren't among them. In 4 cases VASP, on the same structures, differed by up to 0.02 eV in the barrier (at most 8%) and up to 0.13 eV in the binding energy (29% of that one).", "definitions": "A minimum counts if the guest has pulled none of the sheet's atoms from its place and lies within 4.7 Å of the defect's axis, or else only where no other was found. A landing is the lowest such one that an atom dropped from that side relaxed into, which can lie within the sheet, or at which the proposed paths stopped at over 2.2 Å from the middle on that side, if the way from there has the same top. A barrier is the path's top over that landing, so it leaves out the energy to get away again afterwards. The binding energy is the free atom's and the empty sheet's, less that of the deepest minimum that counts, which needn't lie on the path. A height is over the sheet's middle plane, as that lies about the atom. The solid metal is fcc Ir.", "empty_sheet": {"cell": "Mo26Se48", "unstrained_lattice_constant_A": 3.304, "faces_are_alike": true, "widest_straight_channel_radius_to_the_nuclei_A": 3.23, "cell_moment_muB": {"r²SCAN+rVV10": 4.0, "HSE06+rVV10": 4.0, "rev-vdW-DF2": 0.01, "RPBE": 4.0}, "highest_filled_and_lowest_empty_level_from_the_upper_vacuum_eV": {"r²SCAN+rVV10": [-5.34, -5.01], "HSE06+rVV10": [-5.64, -4.82]}, "about": "This is the lowest form that was found from starts near the plain cut. One whose atoms have hopped to other sites could be lower.", "largest_move_as_the_opening_relaxed_A": 0.41}, "free_atom_moment_muB": {"r²SCAN+rVV10": 3.0, "HSE06+rVV10": 3.0, "rev-vdW-DF2": 3.0, "RPBE": 3.0}, "outcome": "From above the atom relaxes as far as it does from below, so no barrier was found on the way in. What holds it back is the depth of its minimum. Another drop stopped further out, at a height of 0.6 Å and 0.1 eV higher in r²SCAN+rVV10, and the hop in from there wasn't climbed. In r²SCAN+rVV10 the opening holds the atom 5.0 eV more tightly than the perfect sheet does, not counting the sheet's own gain, so getting away costs more than passing. In its deepest minimum the guest has opened a bond of the sheet, and pushed one Se 2.5 Å from its site. That minimum still counts, as each atom keeps at least half of its bonds.", "energies": {"barrier_from_above_eV": {"r²SCAN+rVV10": 0.0}, "deepest_minimum_over_an_adatom_on_the_perfect_sheet_eV": {"HSE06+rVV10": -5.42, "rev-vdW-DF2": -5.6, "RPBE": -5.36}}, "landing_from_above": {"height_A": -0.0, "nearest_neighbours_A": {"Mo": [2.37, 2.37]}, "guest_hirshfeld_moment_muB": 0.06, "guest_bader_charge_e": -0.73, "largest_move_of_a_sheet_atom_A": 0.39, "cell_moment_muB": {"r²SCAN+rVV10": 3.0, "HSE06+rVV10": 3.0, "rev-vdW-DF2": 3.0, "RPBE": 3.0}, "highest_filled_and_lowest_empty_level_from_the_upper_vacuum_eV": {"r²SCAN+rVV10": [-5.39, -5.1], "HSE06+rVV10": [-5.68, -4.9]}}, "deepest_minimum": {"height_A": -0.09, "nearest_neighbours_A": {"Mo": [2.35, 2.35], "Se": [2.39]}, "guest_hirshfeld_moment_muB": 0.03, "guest_bader_charge_e": -0.57, "sheet_bonds_opened": ["Mo–Mo from 2.73 to 3.29 Å", "Mo–Se from 2.65 to 4.79 Å"], "largest_move_of_a_sheet_atom_A": 2.47, "cell_moment_muB": {"r²SCAN+rVV10": 1.0, "HSE06+rVV10": 1.0, "rev-vdW-DF2": 1.0, "RPBE": 1.0}, "highest_filled_and_lowest_empty_level_from_the_upper_vacuum_eV": {"r²SCAN+rVV10": [-5.38, -5.05], "HSE06+rVV10": [-5.67, -4.96]}}, "structures": {"about": "Cartesian positions in Å, from r²SCAN+rVV10, of the guest and of 24 of the sheet's atoms about its way.", "cell": [[14.866, 8.583, 0.0], [-14.866, 8.583, 0.0], [0.0, 0.0, 17.0]], "empty": ["Mo 3.23 -0.29 0.00", "Se 4.89 -0.98 1.68", "Se 4.89 -0.98 -1.68", "Se -2.96 1.71 1.56", "Se -2.96 1.71 -1.56", "Mo -1.33 2.95 0.00", "Se -1.60 4.72 1.68", "Se -1.60 4.72 -1.68", "Mo 1.36 2.97 0.00", "Se 2.98 1.72 1.58", "Se 2.98 1.72 -1.58", "Mo 0.00 5.73 0.00", "Se 1.60 4.74 1.69", "Se 1.60 4.74 -1.69", "Mo -1.89 -2.66 0.00", "Se 0.00 -3.44 1.58", "Se 0.00 -3.44 -1.58", "Mo 1.86 -2.65 0.00", "Se 3.29 -3.75 1.69", "Se 3.29 -3.75 -1.68", "Se -3.30 -3.76 1.69", "Se -4.89 -0.98 1.68", "Se -4.89 -0.98 -1.68", "Mo -3.22 -0.32 0.00"], "landing_from_above": ["Ir 0.00 0.86 0.00", "Mo 3.16 -0.19 0.00", "Se 4.87 -0.94 1.66", "Se 4.87 -0.94 -1.66", "Se -3.18 1.74 1.65", "Se -3.18 1.74 -1.65", "Mo -1.57 2.64 0.00", "Se -1.63 4.60 1.64", "Se -1.63 4.60 -1.65", "Mo 1.57 2.64 0.00", "Se 3.18 1.74 1.65", "Se 3.18 1.74 -1.65", "Mo 0.00 5.61 0.00", "Se 1.63 4.60 1.65", "Se 1.63 4.60 -1.65", "Mo -1.81 -2.56 0.00", "Se 0.00 -3.40 1.59", "Se 0.00 -3.40 -1.59", "Mo 1.81 -2.56 0.00", "Se 3.25 -3.71 1.66", "Se 3.25 -3.71 -1.66", "Se -3.25 -3.71 1.66", "Se -4.87 -0.94 1.66", "Se -4.87 -0.94 -1.66", "Mo -3.17 -0.19 0.00"], "deepest_minimum": ["Ir 0.95 -0.55 -0.18", "Mo 3.22 0.04 -0.03", "Se 4.82 -0.90 1.66", "Se 4.84 -0.89 -1.69", "Se -0.91 0.52 0.86", "Se -3.02 1.74 -1.19", "Mo -1.16 2.98 0.10", "Se -1.61 4.70 1.74", "Se -1.56 4.66 -1.66", "Mo 1.38 3.01 0.03", "Se 3.06 1.92 1.65", "Se 3.06 1.92 -1.64", "Mo -0.01 5.76 0.04", "Se 1.61 4.80 1.71", "Se 1.59 4.79 -1.66", "Mo -1.92 -2.70 0.03", "Se -0.13 -3.61 1.65", "Se -0.14 -3.61 -1.64", "Mo 1.57 -2.81 -0.03", "Se 3.19 -3.72 1.66", "Se 3.19 -3.74 -1.69", "Se -3.35 -3.79 1.71", "Se -4.87 -0.96 1.74", "Se -4.82 -0.98 -1.66", "Mo -3.16 -0.49 0.10"]}, "run_times": ["relaxation with r²SCAN+rVV10 in our DFT code (3 atoms): 7 s on 8 vCPUs (AMD EPYC).", "starting structures, relaxed by the learned potential PET-MAD-S 1.6 (74 atoms): 54 s on 4 vCPUs (AMD EPYC).", "r²SCAN+rVV10 relaxations in our DFT code, with searches for lower electronic states, 26 runs (74 to 75 atoms): 1,106 to 3,991 s each on 16 vCPUs (AMD EPYC, Intel Xeon).", "a search for resting places and paths, by the learned potential PET-MAD-S 1.6 (75 atoms): 1,410 s on 8 vCPUs (AMD EPYC).", "single points in our DFT code, with searches for lower electronic states, by r²SCAN+rVV10, rev-vdW-DF2, RPBE, 4 runs (1 to 75 atoms): 139 to 4,732 s each on 16 vCPUs (AMD EPYC).", "HSE06+rVV10 single point in our DFT code, started from r²SCAN+rVV10's, with searches for lower electronic states, 4 runs (1 to 75 atoms): 32 to 230 s each on one H200.", "r²SCAN+rVV10 relaxation of the solid metal in our DFT code (1 atoms): 9 s on 8 vCPUs (AMD EPYC)."]}